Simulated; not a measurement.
{"formula": "ScSI", "space_group": "Pmmn", "property": "relaxed structure and ground state", "method": {"name": "B3LYP", "program": "dft", "in_general": "The crystal is relaxed with density functional theory in a plane-wave PAW code, using B3LYP, a hybrid functional that was fitted to molecules, with a fifth of exact exchange, with spin. DFT starts from a learned potential's guess (PET-MAD or PET-OMat) where that lies near the starting structure, and from the starting structure too where the guess goes far. A few collinear magnetic orders are tried wherever a moment survives, and the relaxation keeps the starting symmetry unless such an order lowers it. All this is at 0 K, for perfectly ordered crystals, without zero-point energy, spin–orbit coupling, a Hubbard U or long-range dispersion forces. Here r²SCAN relaxes each crystal first and searches its magnetic orders. B3LYP then relaxes it again on a coarser k-mesh, and its energy is corrected to the usual mesh by the change that r²SCAN shows between the two. In HSE06, where we tested it, that leaves an error of about 2 meV per atom in an insulator, and up to 20 in a metal. Where both functionals give a crystal no moments and a gap of over 0.15 eV, and r²SCAN shows that the coarser mesh displaces its structure, that is corrected in the same way.", "caveats": ["Spin–orbit coupling, which is left out, may narrow this gap. In our tests on 207 iodides, pooled over methods from PBE and r²SCAN to hybrids and G₀W₀, it took 0.2 eV off the gap in the median, and up to 0.5."]}, "caution": "Some of these results are doubtful; see the notes after them.", "structure": {"origin_choice": 2, "cell": {"a": 3.983, "b": 5.116, "c": 14.363}, "sites": [["Sc", "2a", 0.25, 0.25, 0.0732], ["S", "2b", 0.25, 0.75, 0.0435], ["I", "2b", 0.25, 0.75, 0.7785]], "relaxed_in": "B3LYP", "starting_structure": "a calculated one, made by putting other elements into a structure from the Materials Project or the Crystallography Open Database and relaxing it with the learned potential PET-OMat", "before_relaxation": {"space_group": "Pmmn", "origin_choice": 2, "cell": {"a": 3.927, "b": 5.105, "c": 10.147}, "sites": [["Sc", "2a", 0.25, 0.25, 0.0992], ["S", "2b", 0.25, 0.75, 0.0671], ["I", "2b", 0.25, 0.75, 0.6909]]}}, "values": {"volume_Å3_per_atom": 48.78, "density_g_per_cm3": 2.31, "formation_energy_eV_per_atom": -1.926, "band_gap_eV": 3.29, "least_direct_gap_eV": 3.29, "magnetic_order": "none"}, "notes_on_the_results": {"notes": ["Relaxed ScSI: space group Pmmn, 6 atoms in the primitive cell, 48.78 Å³ per atom, 2.31 g/cm³", "Neighbours: Sc has 4 S (2 at 2.59 and 2 at 2.60 Å) and 2 I at 2.92 Å [ScS₄I₂ octahedron, angles 84 to 100°]. S has 4 Sc (2 at 2.59 and 2 at 2.60 Å). I has 2 Sc at 2.92 Å (86° apart). The shortest Sc–Sc distance is 3.86 Å.", "The strongest bonds, judged by their lengths, form layers.", "DFT ends in this structure both from the starting structure and from a learned potential's guess. Those two relaxations were in r²SCAN, from whose result B3LYP went on.", "Formation energy: −1.926 eV per atom, from hcp Sc (space group P6_3/mmc, ferromagnetic in the lowest state that our search found in B3LYP, unlike the real metal), orthorhombic S₈ (space group Fddd) and solid I₂ (space group Cmce).", "Magnetism: no moments.", "r²SCAN had relaxed the crystal to 31.14 Å³ per atom.", "Band gap (B3LYP): 3.29 eV, direct, at the zone-boundary point k = (0, 0, 0.5). Spin–orbit coupling, which is left out, may narrow this gap. In our tests on 207 iodides, pooled over methods from PBE and r²SCAN to hybrids and G₀W₀, it took 0.2 eV off the gap in the median, and up to 0.5. On this structure r²SCAN's gap is 2.25 eV, and direct, at Γ. Here k is in the reciprocal axes of the conventional cell."], "on_the_method": {"caveats": ["Its layers, chains or molecules are all but unbound in this functional, so its volume probably depends on where the relaxation stopped."]}}, "run_times": {"this_calculation": ["r²SCAN single point, 4 runs (6 atoms): from 4 s (18 k-points) to 7 s (140 k-points) on 4 vCPUs (AMD EPYC), summing to 22 s.", "r²SCAN relaxation, 4 runs (6 atoms): from 6 s (36 k-points, 6 steps) to 19 s (210 k-points, 4 steps) on 4 vCPUs, summing to 40 s.", "B3LYP relaxation, 2 runs (6 atoms): 14 s (18 k-points, 2 steps) and 1.9 min (24 k-points, 20 steps) on 16 vCPUs.", "r²SCAN single point with band energies, 2 runs (6 atoms, 40 k-points): 5 s (bands at 8 k-points) and 8 s (bands at 58 k-points) on 4 vCPUs (AMD EPYC).", "B3LYP single point with band energies (6 atoms, 36 k-points, bands at 5 k-points): 45 s on 16 vCPUs (Intel Xeon).", "Together these used 51 vCPU-minutes."]}}